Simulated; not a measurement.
{"material": "amorphous Si₉₁B₉ oxide", "nominal_atomic_percent": {"B": 3.05, "O": 66.16, "Si": 30.8}, "how_its_cells_were_made": "The learned potential PET-MAD-S 1.6 cooled 6 melts of about 100 atoms (starting temperature 4500 K) at 120 K/ps, with its pressure corrected to DFT's, to 45% of their starting temperature, and then to 300 K in a few ps. VASP, in r²SCAN+rVV10 without spin, then relaxed each glass's atoms and volume at 0 K. Springs kept the hot anions from pairing. So fast a quench leaves more disorder than a real glass has, and the composition may really crystallise or unmix.", "cell": "Number 2 of 6. One cell's values scatter about the glass's.", "atoms_in_the_cell": {"B": 2, "O": 65, "Si": 31}, "structure": {"method": "A learned potential's quench, last relaxed in r²SCAN+rVV10 by our DFT code.", "cubic_cell_side_angstrom": 11.361, "positions_angstrom": {"B": [[2.08, 7.77, 5.13], [9.6, 3.09, 0.97]], "O": [[1.42, 0.31, 5.06], [6.36, 8.44, 11.35], [7.35, 6.36, 1.5], [7.5, 0.02, 8.7], [7.25, 4.4, 3.16], [3.87, 0.82, 4.23], [0.08, 0.04, 1.86], [6.76, 0.44, 6.2], [10.83, 10.18, 5.21], [1.09, 6.85, 5.33], [2.36, 8.42, 9.79], [4.96, 5.5, 3.86], [10.49, 8.92, 1.98], [6.49, 4.0, 5.55], [5.38, 8.02, 3.19], [1.92, 9.06, 5.63], [7.71, 8.78, 2.15], [1.85, 1.32, 11.09], [9.03, 10.95, 2.7], [8.35, 9.68, 6.28], [2.69, 3.63, 8.46], [1.33, 9.28, 0.64], [9.59, 2.02, 1.83], [5.49, 7.13, 5.74], [2.46, 2.71, 4.11], [3.86, 7.8, 7.71], [9.19, 8.52, 4.2], [7.77, 3.19, 10.03], [8.99, 4.28, 1.28], [10.19, 3.0, 11.11], [3.23, 5.94, 9.48], [1.3, 9.64, 3.28], [3.2, 7.41, 4.45], [6.44, 7.43, 8.17], [0.94, 1.6, 8.63], [2.97, 0.06, 9.06], [1.33, 6.98, 7.89], [5.21, 0.98, 8.3], [5.62, 10.24, 1.66], [5.16, 4.08, 9.56], [10.01, 3.7, 8.62], [7.12, 5.74, 10.04], [9.14, 9.74, 9.49], [10.7, 5.56, 6.88], [7.67, 5.18, 7.54], [7.21, 2.54, 7.57], [8.97, 7.16, 8.85], [11.15, 8.13, 10.08], [9.39, 1.21, 9.4], [3.42, 2.0, 1.73], [4.43, 1.52, 10.73], [0.52, 3.29, 6.78], [2.74, 1.87, 6.62], [5.13, 2.98, 3.46], [9.62, 11.3, 0.07], [3.04, 3.73, 11.06], [5.71, 9.49, 6.69], [10.46, 8.06, 6.63], [9.17, 3.58, 6.15], [0.68, 10.57, 9.83], [6.65, 10.07, 4.23], [7.31, 10.98, 11.13], [8.94, 7.84, 11.36], [6.38, 4.14, 0.62], [4.92, 10.37, 10.32]], "Si": [[8.6, 11.21, 10.02], [9.89, 0.45, 1.54], [7.57, 7.73, 0.76], [6.05, 10.07, 0.06], [2.58, 1.4, 5.1], [4.45, 0.38, 9.57], [9.19, 9.34, 2.82], [9.71, 9.1, 5.65], [7.63, 3.81, 6.67], [1.56, 0.54, 9.68], [5.94, 4.23, 4.06], [4.74, 7.02, 4.32], [5.35, 7.97, 7.12], [6.87, 10.24, 5.86], [6.57, 4.23, 10.36], [7.5, 4.75, 1.62], [1.72, 2.62, 7.64], [7.57, 6.38, 8.62], [6.73, 1.01, 7.73], [3.54, 4.35, 9.63], [1.03, 10.15, 4.8], [1.03, 9.09, 10.41], [0.5, 9.83, 1.9], [9.33, 2.76, 9.75], [10.45, 3.99, 7.1], [2.7, 7.27, 8.71], [3.16, 2.17, 0.16], [6.2, 9.36, 2.88], [0.22, 6.88, 6.71], [9.55, 8.26, 9.9], [3.78, 2.17, 3.27]]}}, "density": {"method": "The volume that VASP's r²SCAN+rVV10 gave after the learned potential's quench.", "known_error": "It was 4% from the measured density (root mean square) in 45 oxide glasses and dense films.", "g_per_cm3": 2.19}, "thermal_conductivity": {"method": "Calculated by the harmonic theory of Allen and Feldman, in r²SCAN+rVV10 without spin, by our plane-wave PAW DFT code. That relaxed the cell's atoms again at its volume, to 0.003 eV/Å, and found its force constants by perturbation theory, at 500 eV and Γ. They were interpolated to 4×4×4 wavevectors, with the long-ranged forces of the Born charges. A mode's diffusivity sums its couplings to the others by the heat flux, and we gave that sum's delta function a Gaussian's standard deviation of 1.6 meV, which is four spacings of the lower half of the modes. The modes have Bose–Einstein statistics, and the structure is frozen at every temperature. Anharmonicity, the long free paths of sound waves, any electrons' heat and a film's interfaces are left out.", "known_error": "It usually reads low, and it failed its check on films. For about 55 bulk oxide glasses at room temperature, it gave a median 0.8 of the measured value, and 0.65 to 1.1 for eight in ten. About a quarter of those were measured as diffusivities, which we multiplied by our own heat capacities. For 19 oxide and nitride films the median was 0.8 too, but that range was 0.5 to 1.6, and it predicted the changes between one laboratory's films no better than assuming none. In–Zn and In–Ga–Zn oxides read 0.45 to 0.75, and no oxide of Hf or Zr could be checked. Other temperatures are nearly unchecked, and the cold values can be much lower still, as Si₃N₄'s was at 100 K.", "at_300_k_w_per_m_k": 0.908, "along_x_y_and_z_at_300_k_w_per_m_k": [0.85, 0.923, 0.95], "by_temperature_w_per_m_k": {"100 K": 0.438, "150 K": 0.618, "200 K": 0.745, "250 K": 0.838, "300 K": 0.908, "400 K": 1.0, "500 K": 1.06, "600 K": 1.1}}, "dielectric_response": {"method": "Perturbation theory in r²SCAN+rVV10 by our DFT code, on a shifted 2×2×2 mesh, with the ions' part from the harmonic modes at Γ. One soft mode can dominate that part in a cell.", "known_error": "These weren't themselves checked against measurements. In 356 oxide cells both constants were a median 2% above those of a method in VASP, whose static constant erred by about 25% against measured oxides. That one was 1.6 to 1.8 times too high for five of nine films with much La or Zr, and only 0.4 to 0.6 of the four highest measured constants, those of Nb₂O₅, SrTa₂O₆, LaLuO₃ and a bismuth borate.", "electronic_dielectric_constant": 2.13, "static_dielectric_constant": 3.78, "mean_born_charges_e": {"B": 2.18, "O": -1.6, "Si": 3.21}}, "run_times": ["r²SCAN+rVV10 relaxation, perturbation theory with a field and Allen–Feldman sums in our DFT code (98 atoms): 413 s on 16 vCPUs (AMD EPYC)."]}